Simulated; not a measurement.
{"formula": "PuIClF", "space_group": "R3m", "property": "refractive index and optical absorption", "method": {"name": "r²SCAN+rVV10 by independent particles, moved to HSE06's gap, without excitons, local fields, phonons or spin–orbit coupling", "program": "dft", "known_error": "We have no test on magnets, and in our tests on 54 other crystals with direct gaps over 1.2 eV, it missed the refractive index measured below the gap by 3% on average."}, "notes": ["Spin–orbit coupling, which is left out, splits a partly filled f shell, and may change the gap and this spectrum markedly.", "The onsets share the error of HSE06's gap. We have no test on such magnets, and in our tests on four magnetic dioxides of actinides HSE06 missed the measured gap by 0.3 eV on average.", "Coordinates of k are in the reciprocal axes of the conventional cell.", "The remaining notes are on the crystal's structure and ground state.", "A partly filled 5f shell has several states in r²SCAN, and a calculation can end in one that is up to 0.1 eV per atom above the lowest, with another gap and another ranking of the magnetic orders.", "r²SCAN puts the filled 5f levels of plutonium too high and the empty ones too low, so the real gap may be much wider than r²SCAN's, as it was by 1.5 to 2 eV in our tests of three dioxides.", "r²SCAN+rVV10 can choose the wrong magnetic order, or give one to a crystal that really has none."], "caution": "Some of these results are doubtful; see the notes after them.", "structure": {"cell": {"a": 4.147, "c": 21.117}, "sites": [["Pu", "3a", 0, 0, 0], ["I", "3a", 0, 0, 0.2278], ["Cl", "3a", 0, 0, 0.4124], ["F", "3a", 0, 0, 0.6663]], "relaxed_in": "r²SCAN+rVV10", "starting_structure": "a calculated one from the Alexandria database"}, "values": {"refractive_index_at_long_wavelengths": 1.96, "electronic_permittivity": 3.83, "refractive_index_at_589_nm": 2.02, "refractive_index_at_589_nm_by_polarisation": {"across c": 2.02, "along c": 2.01}, "birefringence_at_long_wavelengths": 0.011, "birefringence_at_589_nm": 0.025, "abbe_number": null, "onset_of_direct_absorption_at_1_per_μm_eV": 2.73, "onset_above_band_gap_eV": 0.06, "onset_of_direct_absorption_at_10_per_μm_eV": 5.48, "direct_absorption_at_589_nm_per_μm": 0, "efficiency_of_an_ideal_solar_cell_0.5_μm_thick_by_direct_absorption_percent": 6.4}, "ground_state": {"method": "r²SCAN+rVV10", "program": "dft", "energy_above_hull_meV_per_atom": 4, "magnetic_order": "ferromagnetic", "kind_of_order_is_decided_in_this_method": false}, "notes_on_the_results": {"notes": ["Every transition is moved up by 2.09 eV, which makes the least direct gap 2.73 eV, as in HSE06. The band gap in HSE06 is 2.67 eV, and without phonons nothing is absorbed between the two.", "The transition across r²SCAN+rVV10's least direct gap, at the zone-boundary point k = (0.5, 0, 0.5), is forbidden or nearly so: its Kane energy 2|p|²/m is under 0.01 eV. No transition at that point up to 3.0 eV higher has a mean Kane energy of 1 eV.", "The polarisations' onsets lie close together: their spread, from where one reaches 1 per μm to where all do, is 0.04 eV.", "Up to 10 eV, the mean ε₂, smoothed by 0.1 eV, has peaks of 0.63 at 3.1 eV, 0.51 at 3.9 eV, 3.3 at 7.2 eV and 5.9 at 9.4 eV.", "The mean index rises by 0.0723 from 656 to 486 nm, for an Abbe number of 14.1, which doesn't count, since the crystal absorbs at or near those wavelengths.", "Sunlight (AM1.5G) offers 4.2 mA/cm² above the band gap of 2.67 eV, of which a film 500 nm thick on a mirror, with no reflection at its front, absorbs 2.9 by direct transitions. With only the radiative loss of a perfect absorber with that gap, a film's efficiency would be 6.4%. That is as uncertain as the absorption near the edge.", "The shift exceeds the gap that it corrects, so the strength of the absorption near the edge is uncertain. Where that absorption is strong, the index is uncertain too, even at long wavelengths. In a magnet one shift for all transitions is crude, and those within an ion's own shell, which colour many such crystals, are missing. Its magnetic order, with its orbitals, has less symmetry than the given structure, and so adds to any difference between polarisations. Domains, or warmth, would average that part out. Local fields would lower the index and the absorption most for light polarised perpendicular to its layers. In our tests on four layered semiconductors, that index less the one within the layers was 0.2 to 0.6 too high, so a large birefringence may be half the real one, and a small one many times too small or of the wrong sign. With Pu, spin–orbit coupling could lower the edge by anything from almost nothing to about 1.2 eV, and no value from this spectrum is corrected for that. If p, d or f levels of Pu and I form a band edge, spin–orbit coupling mixes them, which can brighten a weak or forbidden transition, though not one that parity forbids. r²SCAN+rVV10 misplaces the f levels of Pu, so the transitions from or to them are unreliable.", "The order of its spins splits polarisations that the given structure makes alike, so the spread of the onsets is unsure, and the birefringence may owe something to that order.", "The remaining notes are on the crystal's structure and ground state.", "The ground state's moments on plutonium are the spins alone, without the orbital moments that spin–orbit coupling brings. The real moments on plutonium, and their order, may be quite different, or they may vanish.", "The magnetic order is undecided, since the lowest states are too close to rank with confidence.", "A distortion to a lower symmetry strains the crystal by up to 0.5% and shifts atoms by up to 0.01 Å, which is averaged out in the structure that is given."]}, "run_times": {"this_property": ["HSE06 single point with band energies, 2 runs (4 atoms, 64 k-points, bands at 8 k-points, spin-polarised): 2.1 to 6.8 min each on 16 vCPUs (Intel Xeon).", "PBEsol+U single point, 2 runs (4 atoms, 24 k-points, spin-polarised): 10 to 25 s each on 4 vCPUs (Intel Xeon).", "PBEsol+U search for the lowest filling of the orbitals (4 atoms, 24 k-points, spin-polarised, light settings): 44 s on 4 vCPUs (Intel Xeon).", "r²SCAN+rVV10 single point with independent-particle optics, 2 runs (4 atoms, 405 k-points, spin-polarised): 3.8 min (1 k-point for the optics, 19 empty bands) and 11 min (32 empty bands, k·p interpolation between the k-points) on 4 vCPUs (Intel Xeon).", "Together these used 3.4 vCPU-hours."]}}